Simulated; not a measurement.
{"formula": "CaIrGaAl", "space_group": "Cmc2_1", "property": "electric field gradients and quadrupole couplings", "method": {"name": "r²SCAN", "program": "dft", "known_error": "These runs use's own PAW data, which differ from the ground state's."}, "notes": ["The gradients are for atoms at rest. Vzz is the tensor's principal value of largest size. A coupling is the size of eQVzz/h, for the isotope's tabulated quadrupole moment Q (Stone, IAEA, INDC(NDS)-0833, 2021).", "Spin–orbit coupling is left out, which can move the gradients at and beside Ir. In our tests it moved some heavy elements' by next to nothing, and Bi's in Bi₂Se₃ by over half."], "caution": "Some of these results are doubtful; see the notes after them.", "values": {"sites": {"Ca": {"Vzz_1e21_V_per_m2": -4.04, "asymmetry": 0.67, "isotope": "43Ca", "quadrupole_coupling_size_MHz": 3.99, "highest_NQR_line_MHz": 0.813}, "Ir": {"Vzz_1e21_V_per_m2": 14.7, "asymmetry": 0.12, "Vzz_axis": "at 77° to its shortest bond (to Al)", "isotope": "191Ir", "quadrupole_coupling_size_MHz": 291, "highest_NQR_line_MHz": 146}, "Ga": {"Vzz_1e21_V_per_m2": 9.22, "asymmetry": 0.13, "isotope": "69Ga", "quadrupole_coupling_size_MHz": 38.1, "highest_NQR_line_MHz": 19.1}, "Al": {"Vzz_1e21_V_per_m2": 3.83, "asymmetry": 0.03, "isotope": "27Al", "quadrupole_coupling_size_MHz": 13.6, "highest_NQR_line_MHz": 4.07}}}, "structure": {"cell": {"a": 4.149, "b": 10.595, "c": 7.177}, "sites": [["Ca", "4a", 0, 0.0581, 0], ["Ir", "4a", 0, 0.2158, 0.4958], ["Ga", "4a", 0, 0.3386, 0.1923], ["Al", "4a", 0, 0.3259, 0.8076]], "relaxed_in": "r²SCAN", "starting_structure": "a calculated one from the Open Quantum Materials Database"}, "ground_state": {"method": "r²SCAN", "program": "dft", "energy_above_hull_meV_per_atom": 71, "magnetic_order": "none"}, "notes_on_the_results": {"notes": ["Among the atoms of Ir, Vzz lies along 2 different directions.", "By Löwdin's projections in the DFT code, Ir's d orbitals hold 8.24 electrons, and dxy + dx²−y² − (dxz + dyz)/2 − dz² is −0.10, with z along the axis of Vzz. These counts move charge from anions to cations, so they compare only between sites with like neighbours, and to about 0.03 electron. A positive imbalance makes Vzz more positive, but uneven p orbitals, which aren't counted, often outweigh it.", "The gradient at Ir is less sure than the known error says.", "At Ca, Ga and Al, a coarser mesh of k-points may change the gradient by up to a quarter, or by 0.04 × 10²¹ V/m² where it is small."]}, "run_times": {"this_property": ["r²SCAN single point with electric field gradients (8 atoms, 2,700 k-points): 2.0 min on 4 vCPUs (Intel Xeon).", "r²SCAN single point with electric field gradients on a coarser k-mesh as a check (8 atoms, 1,344 k-points): 40 s on 4 vCPUs (Intel Xeon).", "r²SCAN single point (8 atoms, 576 k-points): 30 s on 4 vCPUs (AMD EPYC).", "Together these used 13 vCPU-minutes."]}}